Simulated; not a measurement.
{"material": "amorphous SiO₂/largely crystalline HfO₂ with an oxide layer of 75% P and 25% Al", "family": "dipole layers between amorphous silica and largely crystalline hafnia", "design": {"dopant": "P", "codopant": "Al", "share": 25}, "added_cations_1e14_per_cm2": {"Al": 1.81, "P": 5.44}, "method": "Learned potentials made this structure. NEP89 quenched the two films, and PET-MAD relaxed them, and then, with every mass set to 25 u, melted the middle of the stack at 5000 K, held it at 3200 K for 4.5 ps, cooled it to 1400 K in 9 ps and then to 100 K, and relaxed it. r²SCAN at 500 eV (PAW, Γ point, dipole correction) then relaxed it for up to 12 steps, towards 0.12 eV/Å. Atoms tagged 0 stayed where the potentials put them, and those tagged 2 moved as one body. The undoped stacks' and crystalline oxides' values were calculated beforehand in the DFT code, with the same PAW files. A threshold shift is the vacuum step of a blank, which is the same stack with a layer of HfO₂, less this stack's. In trials with P alone, no chain of bonds joined the silica to the hafnia in 3 of 16 cells. The shift of such a cell is that of two separate faces with the oxide between them, and not of a bonded gate stack.", "check_against_measurements": "This method missed its check: for six elements, differences between mean shifts were 0.32 V off, where 0.25 was allowed and predicting no change gives 0.44. That supports a large change's direction, and not its size. The other quantities are unchecked. Measured with Al alone, in other stacks: +40 mV for each 10¹⁴/cm² (Suarez-Segovia et al., IEEE Electron Device Letters), and +0.12 V for 0.56 nm of its oxide (Zheng et al., IEEE Transactions on Electron Devices, 2022). No measured shift was compared for P.", "limits": "There is no silicon channel, gate metal or fixed charge, and the layer was put at the interface by hand. The potentials have no explicit long-range electrostatics. PET-MAD's energies favour large dipoles more than r²SCAN's do, so it probably exaggerates differences between layers. The slab's free faces can set its gap. The melt's height is fixed by an assumed volume for each oxide, which the added thickness mostly repeats.", "note": "This is one small glass. Its step scatters from glass to glass by 0.6 to 1.2 V, depending on the layer, so only the mean of many is a prediction. A state's shares are as the DFT code divides it among the atoms, and another division would give other shares.", "zero_of_the_shifts": "The blank only adds HfO₂ to HfO₂, which should shift nothing, yet its vacuum step lies 0.26 ± 0.05 V from that of the stack with no layer, for an unknown cause. So the zero of these shifts is unsure by about that much, and those from the blank were mostly more negative than the measured ones.", "threshold_shift_of_all_cells_V": {"mean": -0.291, "standard_error": 0.093, "cells": 126, "mean_from_the_stack_with_no_layer": -0.027}, "r2SCAN": {"vacuum_step_hafnia_less_silica_eV": -3.722, "slab_gap_eV": 2.531, "highest_filled_state_shares": {"O": 0.95, "Si": 0.03, "Hf": 0.0, "P": 0.01, "Al": 0.01}, "lowest_empty_state_shares": {"O": 0.4, "Si": 0.0, "Hf": 0.6, "P": 0.0, "Al": 0.0}, "threshold_shift_V": 2.104, "largest_force_left_eV_per_angstrom": 0.1, "dopants": {"Al": {"effective_coordination_number": 3.93, "oxygen_bond_angstrom": 1.742, "share_of_its_oxygens_on_Si": 0.38, "share_of_its_oxygens_on_Hf": 0.0}, "P": {"effective_coordination_number": 3.93, "oxygen_bond_angstrom": 1.532, "share_of_its_oxygens_on_Si": 0.04, "share_of_its_oxygens_on_Hf": 0.65}}, "Si_O_Si_bridges": 46, "oxygens_on_one_Si": 4, "O_O_bonds": 0}, "structure_from_the_learned_potentials": {"cell_angstrom": [10.5, 10.5, 30.0], "elements": "O O O O Si O Si O O O O O Si O O Si Si Si O Si Si O O O Si O Si O O Si O O O Si O O O O O Si Si O O Si O O O O O Si Si O O O O O O Si Si O Si O O O Si Si O O Si O O Si O O Hf Hf O O O O O O O O O Hf Hf O Hf O Hf Hf Hf Hf O O Hf O Hf O O O O O O O O Hf Hf O Hf Hf Hf O O O Hf O O O O O O Hf O Hf O O O O O O Hf Hf O O O Hf O O O O Hf Hf O O P O O Al O O O O O O P O O Al P O P P O O O O P O", "tags": "10110000110111101011100100001110110111110001000101110100000011100101001011211212112221121211122221221211121222221122222121121111121221211112221211111111111111111111111111", "positions_angstrom": [[3.68, 8.701, 9.952], [8.443, 6.073, 7.842], [6.472, 6.523, 12.507], [4.73, 0.023, 11.516], [9.724, 2.888, 8.323], [2.887, 0.908, 8.027], [4.263, 3.494, 6.995], [10.034, 6.24, 5.832], [1.018, 8.996, 9.978], [2.807, 2.0, 13.014], [4.219, 4.968, 6.328], [9.962, 6.552, 10.266], [3.749, 1.718, 9.119], [4.985, 6.516, 10.457], [1.034, 5.659, 12.4], [7.697, 0.242, 5.853], [2.317, 2.517, 11.607], [8.454, 5.959, 6.208], [10.321, 0.135, 11.429], [2.506, 5.467, 11.755], [4.952, 6.749, 12.079], [3.634, 6.554, 8.19], [2.22, 6.694, 6.026], [0.739, 2.616, 11.369], [1.938, 1.7, 6.941], [7.77, 4.581, 5.618], [6.352, 8.117, 6.112], [4.83, 7.526, 5.968], [7.817, 5.213, 10.435], [5.93, 0.492, 10.544], [9.042, 1.984, 12.466], [3.028, 2.708, 6.239], [8.921, 8.812, 9.003], [9.02, 5.589, 9.336], [8.655, 2.882, 7.135], [9.367, 1.951, 9.644], [4.449, 8.22, 12.456], [3.78, 5.813, 12.717], [2.91, 1.566, 10.455], [9.933, 1.703, 11.194], [7.491, 9.409, 8.496], [9.236, 10.458, 5.409], [0.541, 7.594, 7.926], [0.794, 9.386, 11.522], [6.641, 9.567, 5.38], [3.904, 3.24, 8.587], [10.012, 4.357, 8.958], [6.762, 9.764, 9.883], [6.643, 8.289, 7.695], [3.68, 7.097, 9.683], [7.624, 5.484, 12.054], [2.275, 9.644, 12.099], [7.672, 0.173, 7.487], [0.101, 8.139, 12.283], [0.144, 10.117, 7.694], [0.609, 8.67, 5.525], [5.844, 3.1, 6.824], [0.024, 8.908, 8.774], [0.727, 7.261, 6.326], [7.322, 1.73, 5.3], [10.315, 6.6, 11.875], [2.838, 3.998, 11.253], [2.418, 6.492, 10.496], [1.306, 0.767, 5.769], [0.179, 10.134, 6.064], [3.734, 9.295, 11.492], [0.671, 2.4, 7.742], [9.008, 6.047, 12.646], [3.73, 6.478, 6.592], [7.495, 7.1, 5.566], [5.254, 1.186, 9.247], [7.357, 3.101, 6.207], [0.184, 5.467, 21.041], [5.151, 8.726, 20.88], [7.46, 7.146, 24.272], [6.658, 3.694, 20.588], [4.99, 5.576, 20.974], [8.608, 1.897, 24.699], [4.72, 8.534, 17.566], [8.934, 3.648, 22.886], [5.083, 0.163, 19.145], [10.309, 8.948, 20.869], [3.357, 5.393, 24.697], [0.96, 3.644, 22.694], [0.921, 8.896, 24.652], [6.497, 0.157, 20.526], [1.008, 7.299, 20.506], [8.609, 8.895, 24.7], [0.984, 3.643, 20.56], [6.208, 3.649, 22.687], [3.766, 8.919, 19.348], [9.049, 2.037, 19.317], [1.232, 0.172, 20.58], [7.46, 3.647, 24.273], [3.363, 8.9, 24.696], [6.167, 8.898, 24.641], [4.799, 8.899, 23.166], [4.817, 3.788, 19.392], [10.051, 8.897, 23.177], [3.362, 1.897, 24.695], [7.679, 1.991, 20.828], [3.679, 3.647, 22.878], [7.84, 0.34, 18.949], [3.663, 7.243, 15.792], [7.703, 8.83, 20.483], [3.684, 7.147, 22.886], [7.556, 3.599, 18.681], [4.799, 1.899, 23.166], [7.463, 0.146, 24.273], [0.918, 1.898, 24.654], [10.051, 1.898, 23.178], [2.213, 3.645, 24.276], [3.825, 1.73, 19.416], [2.332, 1.981, 20.721], [8.932, 7.15, 22.881], [6.162, 5.398, 24.644], [2.213, 7.147, 24.277], [6.21, 7.145, 22.685], [0.962, 7.15, 22.692], [4.168, 6.162, 18.711], [3.682, 0.15, 22.879], [2.662, 4.892, 20.217], [7.245, 2.238, 14.387], [2.217, 0.146, 24.278], [2.343, 8.884, 20.916], [6.77, 7.05, 20.663], [10.417, 3.408, 18.966], [1.602, 4.533, 16.773], [5.152, 1.871, 21.025], [0.915, 5.401, 24.645], [7.636, 5.318, 21.103], [8.605, 5.4, 24.696], [4.796, 5.396, 23.168], [7.166, 5.254, 17.311], [6.167, 1.9, 24.64], [10.371, 0.346, 19.029], [8.998, 5.946, 17.013], [2.604, 6.289, 17.161], [2.626, 0.068, 19.061], [8.935, 0.147, 22.887], [0.961, 0.146, 22.697], [6.21, 0.146, 22.687], [9.102, 9.29, 19.061], [10.047, 5.4, 23.172], [6.788, 6.464, 18.828], [0.717, 7.041, 16.682], [4.101, 5.112, 19.774], [6.708, 0.123, 16.369], [6.781, 1.438, 11.464], [3.936, 2.098, 14.278], [7.004, 10.256, 13.814], [10.288, 1.908, 21.052], [2.19, 7.506, 18.831], [2.803, 2.737, 18.034], [7.171, 4.171, 12.912], [9.161, 8.485, 17.166], [6.594, 3.586, 14.246], [5.086, 3.444, 14.094], [10.027, 7.21, 18.96], [7.59, 1.232, 12.975], [6.093, 10.348, 15.064], [6.967, 4.411, 15.475], [5.034, 7.84, 16.228], [2.822, 3.572, 16.736], [5.462, 8.813, 15.112], [6.068, 6.746, 16.35], [3.961, 4.605, 16.769], [2.865, 2.598, 15.593], [9.882, 7.138, 17.377], [4.82, 0.664, 14.72]]}, "structure_after_r2SCAN": {"cell_angstrom": [10.5, 10.5, 30.0], "elements": "O O O O Si O Si O O O O O Si O O Si Si Si O Si Si O O O Si O Si O O Si O O O Si O O O O O Si Si O O Si O O O O O Si Si O O O O O O Si Si O Si O O O Si Si O O Si O O Si O O Hf Hf O O O O O O O O O Hf Hf O Hf O Hf Hf Hf Hf O O Hf O Hf O O O O O O O O Hf Hf O Hf Hf Hf O O O Hf O O O O O O Hf O Hf O O O O O O Hf Hf O O O Hf O O O O Hf Hf O O P O O Al O O O O O O P O O Al P O P P O O O O P O", "tags": "10110000110111101011100100001110110111110001000101110100000011100101001011211212112221121211122221221211121222221122222121121111121221211112221211111111111111111111111111", "positions_angstrom": [[3.739, 8.766, 9.926], [8.443, 6.073, 7.842], [6.502, 6.597, 12.493], [4.778, 0.08, 11.54], [9.724, 2.888, 8.323], [2.887, 0.908, 8.027], [4.263, 3.494, 6.995], [10.034, 6.24, 5.832], [1.031, 9.048, 9.967], [2.795, 2.142, 12.982], [4.219, 4.968, 6.328], [10.012, 6.566, 10.251], [3.751, 1.721, 9.107], [5.004, 6.561, 10.438], [1.071, 5.718, 12.404], [7.697, 0.242, 5.853], [2.32, 2.611, 11.546], [8.454, 5.959, 6.208], [10.385, 0.211, 11.47], [2.532, 5.539, 11.729], [4.978, 6.795, 12.054], [3.634, 6.554, 8.19], [2.22, 6.694, 6.026], [0.744, 2.709, 11.315], [1.938, 1.7, 6.941], [7.77, 4.581, 5.618], [6.352, 8.117, 6.112], [4.83, 7.526, 5.968], [7.845, 5.279, 10.428], [5.962, 0.539, 10.54], [9.085, 2.066, 12.468], [3.028, 2.708, 6.239], [8.92, 8.806, 9.018], [9.051, 5.613, 9.317], [8.655, 2.882, 7.135], [9.367, 1.956, 9.649], [4.487, 8.266, 12.436], [3.808, 5.861, 12.702], [2.916, 1.6, 10.454], [9.959, 1.759, 11.182], [7.491, 9.409, 8.496], [9.236, 10.458, 5.409], [0.541, 7.594, 7.926], [0.837, 9.444, 11.508], [6.641, 9.567, 5.38], [3.904, 3.24, 8.587], [10.012, 4.357, 8.958], [6.792, 9.8, 9.9], [6.643, 8.289, 7.695], [3.706, 7.159, 9.656], [7.669, 5.584, 12.024], [2.323, 9.681, 12.08], [7.672, 0.173, 7.487], [0.136, 8.195, 12.264], [0.144, 10.117, 7.694], [0.609, 8.67, 5.525], [5.844, 3.1, 6.824], [0.024, 8.908, 8.774], [0.727, 7.261, 6.326], [7.322, 1.73, 5.3], [10.355, 6.655, 11.853], [2.854, 4.084, 11.18], [2.445, 6.603, 10.51], [1.306, 0.767, 5.769], [0.179, 10.134, 6.064], [3.784, 9.349, 11.47], [0.671, 2.4, 7.742], [9.041, 6.14, 12.644], [3.73, 6.478, 6.592], [7.495, 7.1, 5.566], [5.252, 1.187, 9.244], [7.357, 3.101, 6.207], [0.197, 5.77, 21.001], [5.157, 9.014, 20.842], [7.494, 7.458, 24.224], [6.682, 4.029, 20.52], [4.993, 5.879, 20.926], [8.642, 2.208, 24.652], [4.64, 8.789, 17.502], [8.968, 3.959, 22.839], [5.094, 0.441, 19.115], [10.31, 9.267, 20.818], [3.391, 5.704, 24.65], [0.994, 3.955, 22.647], [0.955, 9.207, 24.605], [6.521, 0.475, 20.47], [0.996, 7.604, 20.445], [8.643, 9.206, 24.653], [0.998, 3.944, 20.514], [6.242, 3.96, 22.64], [3.766, 9.215, 19.306], [9.056, 2.359, 19.244], [1.238, 0.479, 20.52], [7.494, 3.958, 24.226], [3.397, 9.211, 24.649], [6.201, 9.209, 24.594], [4.833, 9.21, 23.119], [4.834, 4.09, 19.342], [10.085, 9.208, 23.13], [3.396, 2.208, 24.648], [7.705, 2.328, 20.779], [3.713, 3.958, 22.832], [7.85, 0.666, 18.908], [3.647, 7.473, 15.706], [7.707, 9.136, 20.402], [3.718, 7.459, 22.839], [7.576, 3.907, 18.637], [4.833, 2.21, 23.119], [7.497, 0.457, 24.226], [0.952, 2.21, 24.607], [10.085, 2.209, 23.131], [2.247, 3.957, 24.229], [3.838, 2.024, 19.365], [2.347, 2.288, 20.662], [8.966, 7.461, 22.834], [6.197, 5.709, 24.596], [2.247, 7.458, 24.23], [6.244, 7.457, 22.638], [0.996, 7.461, 22.646], [4.163, 6.466, 18.667], [3.717, 0.461, 22.832], [2.678, 5.168, 20.162], [7.27, 2.394, 14.402], [2.252, 0.458, 24.231], [2.344, 9.184, 20.87], [6.772, 7.362, 20.597], [10.448, 3.712, 18.92], [1.614, 4.808, 16.772], [5.175, 2.173, 20.976], [0.949, 5.712, 24.598], [7.648, 5.64, 21.08], [8.639, 5.711, 24.649], [4.83, 5.708, 23.121], [7.156, 5.544, 17.213], [6.201, 2.211, 24.593], [10.39, 0.647, 18.972], [8.979, 6.266, 16.957], [2.601, 6.575, 17.111], [2.639, 0.364, 19.029], [8.97, 0.458, 22.84], [0.995, 0.457, 22.65], [6.244, 0.457, 22.64], [9.106, 9.612, 18.988], [10.081, 5.711, 23.125], [6.772, 6.69, 18.802], [0.715, 7.333, 16.643], [4.114, 5.408, 19.72], [6.668, 0.31, 16.376], [6.787, 1.542, 11.438], [3.93, 2.33, 14.213], [7.0, 10.454, 13.828], [10.302, 2.215, 21.005], [2.176, 7.784, 18.799], [2.863, 2.987, 17.938], [7.231, 4.267, 12.895], [9.167, 8.802, 17.101], [6.627, 3.74, 14.22], [5.119, 3.637, 14.068], [10.014, 7.525, 18.905], [7.599, 1.394, 12.949], [6.077, 10.586, 15.049], [6.973, 4.597, 15.454], [4.991, 8.102, 16.164], [2.843, 3.863, 16.663], [5.402, 9.072, 15.06], [6.057, 7.034, 16.312], [3.977, 4.897, 16.713], [2.857, 2.929, 15.498], [9.874, 7.451, 17.316], [4.823, 0.925, 14.719]]}, "run_times": ["melt and quench of 2 cells with the learned potential PET-MAD, 64 runs (170 atoms): 2,314 to 6,516 s each on 4 vCPUs (AMD EPYC, Intel Xeon).", "r²SCAN relaxation, 128 runs (170 atoms): 113 to 1,440 s each on 16 vCPUs (AMD EPYC, Intel Xeon).", "HSE06 single point, 3 runs (170 atoms): 576 to 967 s each on 16 vCPUs (AMD EPYC, Intel Xeon)."]}